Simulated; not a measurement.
{"formula": "HfSbH", "space_group": "P-6m2", "property": "Mössbauer parameters", "of": {"nucleus": "121Sb"}, "method": {"name": "r²SCAN", "program": "dft", "known_error": "In our tests its isomer shifts missed 16 measured ones by 0.5 mm/s on average, and its quadrupole couplings missed 83 measured ones of various elements, three of them Sb's, by 10% in the median."}, "notes": ["The parameters are for atoms at rest. Velocities are for the γ ray of 37.13 keV. The coupling is eQVzz, for the ground level's tabulated quadrupole moment Q of −543 mb (Stone, IAEA, INDC(NDS)-0833, 2021).", "The isomer shift is against InSb, from the density at the nucleus by a straight line that is fitted to the measured shifts of 16 sites. In our tests that line put InSb itself at +0.47 mm/s, and not at zero. How well it ranks similar crystals hasn't been tested.", "Spin–orbit coupling is left out, which can move the gradients at and beside Hf and Sb. In our tests it moved some heavy elements' by next to nothing, and Bi's in Bi₂Se₃ by over half.", "The remaining notes are on the crystal's structure and ground state.", "With spin–orbit coupling a gap in r²SCAN is usually too narrow, so it needn't be nearer the real one than the gap without."], "caution": "The crystal's structure or ground state is in some doubt; see the notes after the results.", "values": {"sites": {"Sb": {"isomer_shift_mm_per_s": 1.68, "quadrupole_coupling_mm_per_s": -0.92, "Vzz_1e21_V_per_m2": 2.1, "asymmetry": 0, "Vzz_axis": "along c"}}}, "structure": {"cell": {"a": 3.75, "c": 3.932}, "sites": [["Hf", "1a", 0, 0, 0], ["Sb", "1d", "1/3", "2/3", 0.5], ["H", "1e", "2/3", "1/3", 0]], "relaxed_in": "r²SCAN", "starting_structure": "a calculated one from the Open Quantum Materials Database"}, "ground_state": {"method": "r²SCAN", "program": "dft", "energy_above_hull_meV_per_atom": 0, "magnetic_order": "none"}, "notes_on_the_results": {"notes": ["By Löwdin's projections, Sb's valence shell holds 1.48 s and 3.65 p electrons, of which the p orbital along the axis of Vzz holds 1.21 electrons, and the two across it 1.22 each on average. These counts move charge from anions to cations, so they compare only between sites with like neighbours, and to about 0.03 electron. In our tests an imbalance of under 0.2 electron followed the gradient poorly. In a few test crystals an s electron was worth about −19 mm/s of shift, and a p electron +1.", "The remaining notes are on the crystal's structure and ground state.", "In r²SCAN, a gap as narrow as this crystal's is often half the real one, or less."]}, "run_times": {"this_property": ["r²SCAN single point with electric field gradients (3 atoms, 10×10×10 k-mesh): 11 s on 4 vCPUs (Intel Xeon).", "r²SCAN single point (3 atoms, 10×10×10 k-mesh): 10 s on 4 vCPUs (Intel Xeon).", "Together these used 84 vCPU-seconds."]}}